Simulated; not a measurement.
{"formula": "Sr3NiTa2O9", "space_group": "P-3m1", "property": "band gap and magnetic moments under pressure", "method": {"name": "r²SCAN+U (U = 2.4 eV on Ni), from cells of slightly less and more volume with the shape and atoms relaxed, at 0 K", "program": "dft", "known_error": "In our tests of r²SCAN on nine mostly stiff crystals without moments, the gap's dE/d ln V was on average 1.0 eV from the measured one and its dE/dP 7 meV per GPa, though a soft crystal's error per GPa can be many times that, and those tests say nothing of a magnet's slopes."}, "notes": ["The slopes leave out spin–orbit coupling, which can change them.", "The remaining notes are on the crystal's structure and ground state.", "In our tests on oxides of divalent Mn or Ni, the gap in r²SCAN with a U was mostly too narrow, by up to 1.8 eV.", "r²SCAN+U can choose the wrong magnetic order, or give one to a crystal that really has none."], "structure": {"cell": {"a": 5.644, "c": 6.951}, "sites": [["Sr", "1a", 0, 0, 0], ["Sr", "2d", "1/3", "2/3", 0.3403], ["Ni", "1b", 0, 0, 0.5], ["Ta", "2d", "1/3", "2/3", 0.8214], ["O", "3e", 0.5, 0, 0], ["O", "6i", 0.169, 0.831, 0.6722]], "relaxed_in": "r²SCAN+U (U = 2.4 eV on Ni)", "starting_structure": "a calculated one, made by putting other elements into a structure from the Materials Project or the Crystallography Open Database and relaxing it with the learned potential PET-OMat"}, "values": {"gap_slope_with_pressure_meV_per_GPa": -28.1, "gap_slope_with_log_volume_eV": 4.6, "least_direct_gap_slope_with_log_volume_eV": 4.64, "log_moment_slope_with_log_volume": -0.07, "hydrostatic_bulk_modulus_GPa": 164}, "ground_state": {"method": "r²SCAN+U", "program": "dft", "energy_above_hull_meV_per_atom": 0, "band_gap_eV": 3.73, "band_gap_with_spin_orbit_eV": 3.63, "magnetic_order": "antiferromagnetic"}, "notes_on_the_results": {"notes": ["With 2% less and more volume (steps of 0.02 in ln V), and the shape and atoms relaxed, in the same magnetic order, the pressure changes by +3.43 and −3.13 GPa, which is a bulk modulus of 164 GPa. Each 1% of volume changes a by 0.34% and c by 0.33%.", "The r²SCAN+U gap changes by −96 meV when squeezed and by +88 meV when stretched, so dE/d ln V is 4.60 eV and dE/dP is −28.1 meV per GPa.", "The least direct gap changes by −97 meV when squeezed and by +89 meV when stretched, so its dE/d ln V is 4.64 eV and its dE/dP is −28.3 meV per GPa.", "The integral of the spin density's size, which is 0.14 μB per atom, changes by +0.13% when squeezed and by −0.13% when stretched, so d ln m/d ln V is −0.07."]}, "run_times": {"this_property": ["r²SCAN+U relaxation in a fixed cell, 7 runs (30 atoms, 96 k-points, spin-polarised): from 46 s (1 step) to 2.0 min (6 steps) on 16 vCPUs (AMD EPYC), summing to 10 min.", "r²SCAN+U single point with band energies, 3 runs (30 atoms, 96 k-points, bands at 34 k-points, spin-polarised): 40 to 48 s each on 16 vCPUs (AMD EPYC), summing to 2.1 min.", "Together these used 3.3 vCPU-hours."]}}